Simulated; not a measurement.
{"formula": "Zr5Fe4Ru", "space_group": "P4/mmm", "property": "relaxed structure and formation energy", "method": {"name": "r²SCAN", "program": "dft", "known_error": "On magnetic metals in our tests, it missed measured formation enthalpies by 0.08 eV per atom and volumes by 2% on average. Its competing phases and elements may have used any of our builds. Put on one zero, their energies agreed within 0.13 meV per atom in nine of ten, but about one magnetic run in fifty ended in another state."}, "notes": ["A learned potential took the relaxation's first steps, and DFT finished it. No distortion of lower symmetry was looked for, except any that an order of spins or orbitals brings, so the crystal may be unstable against one.", "The hull is built from a list of measured and predicted phases of these elements, in the same method. Most of those were relaxed by a learned potential and then loosely by DFT, which in a few left the potential's cell as it was.", "In our tests the cohesive energies of 22 transition metals missed by 0.4 eV per atom on average, and a compound carries its elements' errors in proportion.", "The states at the Fermi level are averaged over about 0.1 eV.", "A label such as Zr1 counts that element's sites, in the structure's order.", "The formation energy is relative to ω-Zr (lower in r²SCAN than its usual form), ferromagnetic bcc Fe and hcp Ru.", "Our list of phases has no other structure of this formula, so none was compared.", "r²SCAN puts the magnetic metals Cr, Fe and Co too low in energy beside many of their compounds, so one that has been made can seem unstable, most of all where that element is among its competing phases. In our tests, the formation energies of CoSb, Co₂P, Zr₂Co, HfCo₂, FeGe, FeSi and Cr₃Si lay about 0.1 to 0.2 eV per atom above measured ones, but those of Pt's alloys with Cr or Fe (CrPt₃, FePt, FePt₃ and Fe₃Pt) lay about as far below.", "r²SCAN can give a metal moments that are too large, or that the real one lacks, and can choose the wrong order."], "structure": {"cell": {"a": 3.217, "c": 15.856}, "sites": [["Zr", "1a", 0, 0, 0], ["Zr", "2g", 0, 0, 0.1982], ["Zr", "2g", 0, 0, 0.3961], ["Fe", "2h", 0.5, 0.5, 0.0992], ["Fe", "2h", 0.5, 0.5, 0.2979], ["Ru", "1d", 0.5, 0.5, 0.5]], "relaxed_in": "r²SCAN", "before_relaxation": {"source": "a calculated one from the Alexandria database", "space_group": "P4/mmm", "cell": {"a": 3.202, "c": 15.946}, "sites": [["Zr", "1a", 0, 0, 0], ["Zr", "2g", 0, 0, 0.1979], ["Zr", "2g", 0, 0, 0.3954], ["Fe", "2h", 0.5, 0.5, 0.0988], ["Fe", "2h", 0.5, 0.5, 0.2971], ["Ru", "1d", 0.5, 0.5, 0.5]]}}, "values": {"formation_energy_eV_per_atom": -0.169, "energy_above_hull_meV_per_atom": 94, "cohesive_energy_eV_per_atom": 5.51, "band_gap_eV": 0.0, "states_at_fermi_level_per_eV_per_atom": 0.35, "unenhanced_sommerfeld_coefficient_mJ_per_K2_per_mol_of_atoms": 0.82, "density_g_per_cm3": 7.9, "volume_Å3_per_atom": 16.41, "magnetic_order": "antiferromagnetic", "kind_of_order_is_decided_in_this_method": true, "net_moment_μB_per_formula_unit": 0.0, "dimensions_of_bonding": 3, "is_polar": false, "nearest_neighbours_Å": {"Zr–Fe": 2.76, "Zr–Ru": 2.81}, "neighbours": {"Zr1": "8 Fe at 2.77 Å and 6 Zr (2 at 3.14 and 4 at 3.22 Å)", "Zr2": "8 Fe (4 at 2.76 and 4 at 2.77 Å) and 6 Zr (2 at 3.14 and 4 at 3.22 Å)", "Zr3": "4 Fe at 2.76 Å, 4 Ru at 2.81 Å and 6 Zr (1 at 3.14, 4 at 3.22 and 1 at 3.30 Å)", "Fe1": "8 Zr (4 at 2.76 and 4 at 2.77 Å) and 6 Fe (1 at 3.14, 1 at 3.15 and 4 at 3.22 Å)", "Fe2": "8 Zr (4 at 2.76 and 4 at 2.77 Å), 5 Fe (1 at 3.15 and 4 at 3.22 Å) and 1 Ru at 3.20 Å", "Ru": "8 Zr at 2.81 Å, 2 Fe at 3.20 Å and 4 Ru at 3.22 Å"}, "lowest_mixture_of_other_formulas": [{"formula": "ZrFe2", "space_group": "Fd-3m", "share_of_atoms": 0.6, "formation_energy_eV_per_atom": -0.199, "structure_is_from": "the Materials Project"}, {"formula": "ZrRu", "space_group": "Pm-3m", "share_of_atoms": 0.2, "formation_energy_eV_per_atom": -0.72, "structure_is_from": "the Materials Project"}, {"formula": "Zr", "share_of_atoms": 0.2}], "energy_above_that_mixture_meV_per_atom": 94}, "run_times": {"relaxation_and_ground_state": ["The learned potential PET-OMat, first guess at the structure, which DFT may not use (10 atoms): 13 s on 4 vCPUs (AMD EPYC).", "r²SCAN single point, 4 runs (10 atoms, spin-polarised): from 42 s to 5.2 min (both of those: 256 k-points, light settings) on 4 vCPUs (Intel Xeon), summing to 8.2 min.", "r²SCAN single point (20 atoms, 128 k-points, spin-polarised, light settings): 3.5 min on 16 vCPUs (Intel Xeon).", "r²SCAN relaxation, 6 runs (spin-polarised): from 10 s (10 atoms, 512 k-points, 4 steps) to 69 s (20 atoms, 120 k-points, 6 steps) on 16 vCPUs, summing to 3.0 min.", "r²SCAN single point, 16 runs (10 atoms): from 12 s (256 k-points, light settings) to 2.3 min (512 k-points, spin-polarised) on 4 vCPUs (Intel Xeon), summing to 13 min.", "r²SCAN single point, 24 runs (spin-polarised, light settings): from 9 s to 36 s (both of those: 20 atoms, 128 k-points) on 16 vCPUs, summing to 8.9 min.", "r²SCAN single point with band energies (10 atoms, 512 k-points, bands at 145 k-points, spin-polarised): 55 s on 16 vCPUs (Intel Xeon).", "Together these used 5.7 vCPU-hours."]}}